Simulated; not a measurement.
{"formula": "ZnSe2", "space_group": "Pa-3", "property": "effective masses", "method": {"name": "r²SCAN without spin–orbit coupling or phonons, as the bare bands' conductivity masses, averaged over each edge's carriers at 300 K", "program": "The DFT code and BoltzTraP2 26.3.1", "known_error": "In our tests against HSE06 with spin–orbit coupling, r²SCAN's mean masses were 8% off for the electrons of 12 semiconductors and 13% off for the holes of nine, which were mostly too light."}, "notes": ["The distance to the next band is the least at one k-point, among the states within 0.1 eV of the edge.", "Spin–orbit coupling splits a degenerate valence top, and in our tests on nine cubic crystals made the holes' density-of-states mass 1.8 times lighter.", "Coordinates of k are in the reciprocal axes of the conventional cell.", "The remaining notes are on the crystal's structure and ground state.", "The gap in r²SCAN is typically 20 to 30% too narrow, by our tests."], "structure": {"cell": {"a": 6.307}, "sites": [["Zn", "4a", 0, 0, 0], ["Se", "8c", 0.3917, 0.3917, 0.3917]], "relaxed_in": "r²SCAN", "starting_structure": "a calculated one from the Materials Project"}, "values": {"electron_mass_mₑ": 0.49, "electron_density_of_states_mass_mₑ": 1.9, "effective_density_of_conduction_states_at_300_K_per_cm3": 6.5e+19, "conduction_bottom_at": "near k = (0.2, 0.2, 0.2)", "distance_to_the_next_conduction_band_eV": 0.35, "hole_mass_mₑ": 0.44, "hole_density_of_states_mass_mₑ": 1.6, "effective_density_of_valence_states_at_300_K_per_cm3": 5.1e+19, "valence_top_at": "Γ", "distance_to_the_next_valence_band_eV": 0.0}, "ground_state": {"method": "r²SCAN", "program": "dft", "energy_above_hull_meV_per_atom": 135, "magnetic_order": "none"}, "notes_on_the_results": {"notes": ["Two bands meet at the valence top."]}, "run_times": {"this_property": ["r²SCAN single point with band energies, 2 runs (12 atoms, 54 k-points): 6 s (bands at 1 k-point) and 8 s (bands at 22 k-points) on 4 vCPUs (AMD EPYC).", "r²SCAN single point with band energies, 5 runs (12 atoms, 54 k-points): from 11 s (bands at 247 k-points) to 16 s (bands at 320 k-points) on 16 vCPUs, summing to 70 s.", "BoltzTraP2, band interpolation and Boltzmann transport (12 atoms, 6 bands, 624 irreducible k-points): 17 s on 4 vCPUs (AMD EPYC).", "Together these used 21 vCPU-minutes."]}}